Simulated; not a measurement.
{"material": "amorphous Si₇₀Sc₂₄Ti₆ oxynitride with 37% N", "family": "silicate, aluminate and oxynitride glasses", "design": {"Al": 0, "Mg": 0, "Sr": 0, "La": 0, "Y": 0, "Sc": 24, "Ta": 0, "Ti": 6, "nitrogen": 37}, "nominal_atomic_percent": {"Si": 27.06, "Sc": 9.28, "Ti": 2.32, "O": 38.64, "N": 22.7}, "method": "A learned potential (a NEP fitted to r²SCAN) cooled 16 melts of about 401 atoms from 4035 K at 7 K/ps in LAMMPS. Anions were kept from pairing in the melts, and any percentage of N in the name is of the anions. The densities and neighbours are the potential's, at 300 K, over the 16 that stayed amorphous. The mean coordination counts the anions around a cation, which lie within 2.75 Å of Sc, 2.1 Å of Si and 2.55 Å of Ti, or 0.1 Å more for nitrogen. The neighbours are counted in the same way. The rest are means over small cells, which the potential quenched faster. r²SCAN in the DFT code relaxed the atoms without spin, in a cell whose volume the potential had set, and HSE06 was run on the result. A gap lies between a cell's highest filled and lowest empty levels at Γ, so tail and defect states count. The formation energy is from the elements' crystals and O₂ and N₂ molecules, with no correction. The quench is many orders of magnitude faster than any real melt's, and the glass has no hydrogen or pores, so a deposited film may be denser or lighter. This composition may crystallise, unmix or lose nitrogen when it is really melted.", "check_against_measurements": {"summary": "This method's density was compared with 56 measurements on bulk silicate, aluminate and oxynitride glasses, of which 23 were new after the potential's last refit. It was 4% low on average and 11% low at worst, in the only glass with Ta, and a change between two glasses was off by 3.7% (root mean square). Only one glass had Ti, and every one with nitrogen also had Mg, Sr, Sc, Y or La. The number density is the same quantity over the known mean mass, so it has the same errors. No deposited film was compared, and nor was any gap, formation energy or coordination number.", "properties": {"density": {"bar": "met", "least_change_taken_as_resolved": "8%"}, "number density": {"bar": "met", "least_change_taken_as_resolved": "8%"}}}, "density_g_per_cm3": {"mean": 2.931, "standard_error": 0.008}, "atoms_per_nm3": {"mean": 79.341, "standard_error": 0.219}, "mean_coordination": {"mean": 4.439, "standard_error": 0.006}, "formation_energy_ev_per_atom": {"mean": -2.335, "standard_error": 0.01}, "r2scan_gap_ev": {"mean": 2.322, "standard_error": 0.117}, "hse06_gap_ev": {"mean": 3.428, "standard_error": 0.121}, "each_glass_density_g_per_cm3": [2.947, 2.948, 2.929, 2.952, 2.897, 2.98, 2.905, 2.883, 2.917, 2.925, 2.913, 2.915, 2.982, 2.934, 2.981, 2.884], "neighbours": {"Sc": {"O": {"number": 3.869, "distance_angstrom": 2.175}, "N": {"number": 1.708, "distance_angstrom": 2.26}}, "Si": {"O": {"number": 2.092, "distance_angstrom": 1.647}, "N": {"number": 1.915, "distance_angstrom": 1.728}}, "Ti": {"O": {"number": 2.409, "distance_angstrom": 1.968}, "N": {"number": 2.517, "distance_angstrom": 2.035}}}, "small_cells": {"asked": 6, "relaxed": 6, "with_hse06": 6, "whose_relaxation_ended_early": 0, "with_crystalline_order": 0}, "run_times": ["a learned potential's quench at 7 K/ps in LAMMPS, 4 melts to a run, 4 runs (401 atoms): 4,217 to 4,307 s each on 4 vCPUs (AMD EPYC).", "a learned potential's quench of 6 small cells in LAMMPS (80 atoms): 240 s on 4 vCPUs (AMD EPYC).", "r²SCAN relaxation, 6 runs (80 to 83 atoms): 33 to 73 s each on 16 vCPUs (AMD EPYC, Intel Xeon).", "r²SCAN single point, 6 runs (80 to 83 atoms): 6 to 10 s each on 16 vCPUs (AMD EPYC, Intel Xeon).", "HSE06 single point, 6 runs (80 to 83 atoms): 14 to 51 s each on 16 vCPUs (AMD EPYC, Intel Xeon)."]}